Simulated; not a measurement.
{"material": "amorphous Si₈₂Zn₁₈ oxide", "nominal_atomic_percent": {"O": 64.54, "Si": 29.08, "Zn": 6.38}, "how_its_cells_were_made": "The learned potential PET-MAD-S 1.6 cooled 6 melts of about 100 atoms (starting temperature 4100 to 4400 K) at 91 to 98 K/ps, with its pressure corrected to DFT's, to 45% of their starting temperature, and then to 300 K in a few ps. VASP, in r²SCAN+rVV10 without spin, then relaxed each glass's atoms and volume at 0 K. Springs kept the hot anions from pairing. So fast a quench leaves more disorder than a real glass has, and the composition may really crystallise or unmix.", "cell": "Number 2 of 6. One cell's values scatter about the glass's.", "atoms_in_the_cell": {"O": 65, "Si": 29, "Zn": 7}, "structure": {"method": "A learned potential's quench, last relaxed in r²SCAN+rVV10 by our DFT code.", "cubic_cell_side_angstrom": 11.435, "positions_angstrom": {"O": [[6.35, 0.33, 1.98], [10.62, 0.41, 8.93], [4.07, 3.97, 10.53], [3.94, 5.91, 7.01], [4.69, 8.53, 7.24], [9.14, 7.49, 5.7], [2.29, 9.33, 5.39], [0.85, 4.78, 2.55], [3.88, 2.27, 7.55], [5.64, 5.23, 0.77], [8.99, 10.09, 6.29], [4.28, 7.31, 1.16], [7.81, 1.63, 10.09], [2.43, 9.24, 0.38], [7.84, 11.06, 8.55], [6.29, 2.72, 3.16], [7.69, 2.3, 5.38], [11.26, 8.92, 5.97], [2.15, 4.73, 8.99], [5.82, 4.26, 5.17], [6.76, 4.02, 10.21], [10.97, 3.31, 4.48], [6.2, 6.47, 8.23], [11.02, 4.74, 8.26], [9.78, 9.32, 3.85], [3.8, 6.58, 10.0], [8.88, 6.29, 8.6], [7.67, 8.52, 7.93], [0.65, 11.18, 4.66], [2.88, 11.29, 10.11], [9.26, 3.53, 11.12], [1.05, 6.86, 7.74], [6.47, 10.37, 6.51], [5.11, 1.74, 5.26], [5.99, 6.89, 5.67], [1.93, 2.96, 0.96], [1.28, 1.7, 3.07], [3.07, 11.19, 3.64], [4.02, 11.19, 6.7], [9.24, 4.93, 6.33], [5.74, 2.54, 0.66], [8.7, 3.62, 8.53], [9.8, 4.05, 2.23], [4.77, 9.52, 4.77], [0.41, 10.24, 10.64], [1.58, 0.3, 0.93], [1.97, 5.37, 0.09], [0.93, 10.9, 7.23], [7.82, 5.71, 4.24], [3.42, 4.9, 2.17], [10.9, 1.94, 1.11], [10.15, 9.2, 8.95], [1.62, 4.48, 6.55], [2.47, 1.56, 5.42], [6.57, 10.92, 10.92], [4.76, 9.9, 1.13], [5.44, 6.13, 3.26], [10.41, 5.82, 4.08], [7.24, 9.29, 1.49], [1.25, 1.92, 8.17], [10.81, 1.6, 6.51], [3.08, 8.69, 2.89], [9.21, 10.86, 10.8], [7.2, 7.48, 10.39], [8.27, 2.01, 1.56]], "Si": [[8.15, 3.19, 9.98], [10.9, 4.46, 3.35], [6.26, 10.46, 1.02], [6.31, 2.74, 4.78], [9.16, 6.0, 5.09], [5.13, 6.93, 7.08], [7.86, 0.02, 10.11], [10.48, 10.49, 9.83], [7.78, 10.0, 7.37], [2.0, 4.5, 1.45], [0.14, 0.86, 7.73], [6.23, 5.73, 4.6], [6.67, 1.9, 1.84], [7.53, 7.21, 8.85], [3.61, 8.8, 1.37], [1.88, 10.65, 11.17], [0.93, 10.09, 5.84], [3.3, 9.65, 4.15], [1.04, 1.7, 1.46], [9.57, 2.88, 1.14], [5.53, 3.89, 11.25], [4.97, 9.86, 6.36], [9.73, 8.97, 5.4], [1.86, 0.69, 4.14], [9.45, 4.93, 7.96], [3.93, 1.32, 6.24], [3.01, 5.25, 10.26], [1.07, 5.28, 7.85], [4.66, 5.89, 1.9]], "Zn": [[2.82, 1.28, 8.96], [8.53, 9.34, 2.64], [0.8, 2.89, 6.03], [11.28, 8.06, 8.21], [9.48, 2.48, 5.45], [3.52, 4.15, 7.26], [5.46, 7.02, 10.61]]}}, "density": {"method": "The volume that VASP's r²SCAN+rVV10 gave after the learned potential's quench.", "known_error": "It was 4% from the measured density (root mean square) in 45 oxide glasses and dense films.", "g_per_cm3": 2.57}, "thermal_conductivity": {"method": "Calculated by the harmonic theory of Allen and Feldman, in r²SCAN+rVV10 without spin, by our plane-wave PAW DFT code. That relaxed the cell's atoms again at its volume, to 0.003 eV/Å, and found its force constants by perturbation theory, at 500 eV and Γ. They were interpolated to 4×4×4 wavevectors, with the long-ranged forces of the Born charges. A mode's diffusivity sums its couplings to the others by the heat flux, and we gave that sum's delta function a Gaussian's standard deviation of 1.4 meV, which is four spacings of the lower half of the modes. The modes have Bose–Einstein statistics, and the structure is frozen at every temperature. Anharmonicity, the long free paths of sound waves, any electrons' heat and a film's interfaces are left out.", "known_error": "It usually reads low, and it failed its check on films. For about 55 bulk oxide glasses at room temperature, it gave a median 0.8 of the measured value, and 0.65 to 1.1 for eight in ten. About a quarter of those were measured as diffusivities, which we multiplied by our own heat capacities. For 19 oxide and nitride films the median was 0.8 too, but that range was 0.5 to 1.6, and it predicted the changes between one laboratory's films no better than assuming none. In–Zn and In–Ga–Zn oxides read 0.45 to 0.75, and no oxide of Hf or Zr could be checked. Other temperatures are nearly unchecked, and the cold values can be much lower still, as Si₃N₄'s was at 100 K.", "at_300_k_w_per_m_k": 0.829, "along_x_y_and_z_at_300_k_w_per_m_k": [0.982, 0.761, 0.746], "by_temperature_w_per_m_k": {"100 K": 0.431, "150 K": 0.585, "200 K": 0.693, "250 K": 0.771, "300 K": 0.829, "400 K": 0.91, "500 K": 0.961, "600 K": 0.994}}, "dielectric_response": {"method": "Perturbation theory in r²SCAN+rVV10 by our DFT code, on a shifted 2×2×2 mesh, with the ions' part from the harmonic modes at Γ. One soft mode can dominate that part in a cell.", "known_error": "These weren't themselves checked against measurements. In 356 oxide cells both constants were a median 2% above those of a method in VASP, whose static constant erred by about 25% against measured oxides. That one was 1.6 to 1.8 times too high for five of nine films with much La or Zr, and only 0.4 to 0.6 of the four highest measured constants, those of Nb₂O₅, SrTa₂O₆, LaLuO₃ and a bismuth borate.", "electronic_dielectric_constant": 2.28, "static_dielectric_constant": 4.68, "mean_born_charges_e": {"O": -1.63, "Si": 3.22, "Zn": 1.82}}, "run_times": ["r²SCAN+rVV10 relaxation, perturbation theory with a field and Allen–Feldman sums in our DFT code (101 atoms): 453 s on 16 vCPUs (AMD EPYC)."]}